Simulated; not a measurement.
{"formula": "Gd3YO6", "space_group": "R-3", "property": "vacancy", "of": {"defect": "Gd vacancy", "charge": 0}, "method": {"name": "r²SCAN supercell, relaxed in a fixed cell", "program": "dft", "known_error": "In 25 pure metals the vacancy's energy was 0.3 eV from the measured one on average and up to 1.1 eV off, and five vacancies other than O's in compounds with a gap were 0.2 to 1.1 eV too low; no alloy or metallic compound was checked, and of magnetic compounds only two oxides, whose O vacancies were 0.3 and 0.9 eV too high."}, "notes": ["It is in an antiferromagnetic supercell of 80 atoms that repeats every 11.4 Å.", "In the compound the chemical potential of Gd is at most its element's, and wherever it is lower, the vacancy costs less by as much.", "Only the neutral defect was calculated, though in a crystal with a gap a charged one may cost less.", "The remaining notes are on the crystal's structure and ground state.", "The gap in r²SCAN is typically 20 to 30% too narrow, by our tests.", "r²SCAN can choose the wrong magnetic order, or give one to a crystal that really has none."], "caution": "Some of these results are doubtful; see the notes after them.", "structure": {"cell": {"a": 9.727, "c": 11.405}, "sites": [["Gd", "18f", 0.0386, 0.2658, 0.2096], ["Y", "3a", 0, 0, 0], ["Y", "3b", 0, 0, 0.5], ["O", "18f", 0.0279, 0.1868, 0.8719], ["O", "18f", 0.0269, 0.2168, 0.4036]], "relaxed_in": "r²SCAN", "starting_structure": "a calculated one from the Materials Project"}, "values": {"formation_energy_with_its_atom_put_in_its_element_eV": 13.75, "the_same_with_no_atom_moved_eV": 15.11, "element_as": "ferromagnetic hcp Gd (space group P6_3/mmc)", "change_of_net_moment_muB": 6.0}, "ground_state": {"method": "r²SCAN", "program": "dft", "energy_above_hull_meV_per_atom": 15, "magnetic_order": "antiferromagnetic"}, "notes_on_the_results": {"notes": ["Relaxing moves the nearest atoms: 6 O by between 0.95 Å inwards and 0.45 Å outwards. That counts only the distance from the site, and the whole move is up to 1.50 Å. The distances that shorten by 0.4 Å or more, to under 3.6 Å, are 1 O–O from 2.91 to 1.33 Å, 1 Gd–O from 3.81 to 3.34 Å, 1 Gd–O from 4.80 to 3.47 Å and 1 O–O from 3.87 to 3.12 Å.", "The crystal's gap in r²SCAN is 4.35 eV, and the vacancy leaves 1.0 empty states in it, about 1.0 eV above the valence band, and 1.0 empty states in it, about 3.9 eV above the valence band. Further empty levels lie down to about 0.3 eV under the conduction band, and its filled levels lie up to about 0.3 eV above the valence band.", "Many real oxides, nitrides and halides trap a hole on one or two anions beside a cation's vacancy, and a functional without exact exchange tends to spread it. So such a vacancy's empty levels may lie much deeper in the gap, and nothing here shows that it is a shallow acceptor.", "A learned potential (PET-OMat) gave DFT its first guess, and found no other low minimum by pushing the atoms around this vacancy. Eight further starting structures for DFT had a new bond between two of the vacancy's anions, or one anion moved into the empty site. One of the first kind gave the lowest form. Also relaxed: the same site from a starting structure with bonded anions, 0.22 eV higher (its largest move is O's 1.26 Å and its shortest new contact is O–O at 1.33 Å); the same site from its first guess, 0.26 eV higher (its largest move is O's 0.40 Å); the same site from a starting structure with bonded anions, 0.32 eV higher (its largest move is O's 0.90 Å and its shortest new contact is O–O at 1.50 Å); the same site from a starting structure with bonded anions, 0.37 eV higher; the same site from a starting structure with an anion in the empty site, 2.01 eV higher; the same site from a starting structure with an anion in the empty site, 2.32 eV higher."]}, "run_times": {"this_property": ["The learned potential PET-OMat, relaxations of a supercell with a vacancy (79 atoms, 1 defect position): 58 s on 16 vCPUs (AMD EPYC).", "r²SCAN relaxation in a fixed cell, 12 runs (4 k-points, spin-polarised): from 43 s (80 atoms, 5 steps) to 13 min (79 atoms, 28 steps) on 16 vCPUs, summing to 45 min.", "r²SCAN single point, 7 runs (79 atoms, spin-polarised): from 30 s (4 k-points) to 4.0 min (3×3×3 k-mesh) on 16 vCPUs, summing to 8.7 min.", "r²SCAN single point, 2 runs (20 atoms, spin-polarised): 13 s (16 k-points) and 1.9 min (108 k-points) on 4 vCPUs.", "Together these used 15 vCPU-hours.", "Its runs, timed or not, include those on the perfect crystal, but not any shared ones behind its element's energy."]}}